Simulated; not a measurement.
{"formula": "SrZnAsCl", "space_group": "R-3m", "property": "spin–orbit splittings at the band edges", "method": {"name": "r²SCAN with spin–orbit coupling", "program": "dft", "known_error": "In our tests on 11 semiconductors with no atom heavier than tellurium, r²SCAN's split-off energies were typically 5% under the measured ones (in Carrier and Wei, arXiv:cond-mat/0403409), while its gaps are usually too narrow, and its spin splittings have had only one test against measurement (Sakano et al., arXiv:1205.3005)."}, "notes": ["The bands, and so the gap, were made self-consistent with spin–orbit coupling, with no atom moved.", "The crystal has an inversion, which with time reversal keeps every level twofold, so no band's spins are split."], "caution": "The crystal's structure or ground state is in some doubt; see the notes after the results.", "values": {"r²SCAN_gap_without_the_coupling_eV": 0.92, "r²SCAN_gap_with_the_coupling_eV": 0.84, "valence_top_at": "Γ", "conduction_bottom_at": "Γ", "valence_spin_splitting_meV": 0, "valence_spin_splitting_coefficient_α_eV_Å": 0, "conduction_spin_splitting_meV": 0, "conduction_spin_splitting_coefficient_α_eV_Å": 0}, "structure": {"cell": {"a": 4.254, "c": 38.349}, "sites": [["Sr", "6c", 0, 0, 0.094], ["Zn", "6c", 0, 0, 0.3092], ["As", "6c", 0, 0, 0.3762], ["Cl", "6c", 0, 0, 0.2013]], "relaxed_in": "r²SCAN+rVV10", "starting_structure": "a calculated one from the Alexandria database"}, "ground_state": {"method": "r²SCAN+rVV10", "program": "dft", "energy_above_hull_meV_per_atom": 50, "magnetic_order": "none"}, "notes_on_the_results": {"notes": ["Without the coupling, neither edge is a threefold level that lies clear of the other bands, so no split-off energy is given.", "The remaining notes are on the crystal's structure and ground state.", "At its size, the gap in r²SCAN+rVV10 is typically 20 to 40% too narrow, by our tests, and can be under half the real one."]}, "run_times": {"this_property": ["r²SCAN single point, 2 runs (8 atoms): 7 s (64 k-points) and 10 s (196 k-points) on 4 vCPUs (Intel Xeon).", "r²SCAN single point with band energies, 2 runs (8 atoms, 128 k-points): 11 s (bands at 3 k-points) and 21 s (bands at 88 k-points) on 4 vCPUs (Intel Xeon).", "r²SCAN+SOC single point with band energies (8 atoms, 100 k-points, with a search for the band edges over many further k-points): 12 s on 16 vCPUs (Intel Xeon).", "Together these used 6.5 vCPU-minutes."]}}